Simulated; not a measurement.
{"formula": "Fr2TlInCl6", "space_group": "Fm-3m", "property": "band gap", "method": {"name": "HSE06, without phonons or spin–orbit coupling, but for the values that name the coupling", "program": "dft", "known_error": "In our tests on 31 oxides and halides of Zn, Cd, Ga, In, Ge, Sn or Sb, HSE06's gap was nearly always narrower than the measured one, by 0.55 eV on average."}, "notes": ["HSE06's band edges were sought on its k-mesh, at points where the ground state's bands lie at or near their edges, and where its own levels pointed to a narrower gap. So a place that symmetry doesn't fix is usually taken from those bands, and is only rough.", "The change that spin–orbit coupling makes to the gap is from HSE06 made self-consistent with it.", "In our tests on five halides of Tl or Pb, HSE06's gap with the coupling was 0.4 to 1.0 eV narrower than the measured one.", "Coordinates of k are in the reciprocal axes of the conventional cell.", "The remaining notes are on the crystal's structure and ground state.", "Nearly all the compounds of Fr from which the hull is built are copies of like elements' compounds, so a missing competing phase is likelier than usual."], "values": {"band_gap_eV": 3.28, "gap_type": "indirect", "valence_top_at": "X", "conduction_bottom_at": "L", "least_direct_gap_eV": 4.0, "least_direct_gap_at": "near k = (0.71, 0.54, 0.25)", "band_gap_with_spin_orbit_eV": 3.19, "least_direct_gap_with_spin_orbit_eV": 3.91}, "structure": {"cell": {"a": 11.016}, "sites": [["Fr", "8c", 0.25, 0.25, 0.25], ["Tl", "4a", 0, 0, 0], ["In", "4b", 0.5, 0.5, 0.5], ["Cl", "24e", 0.2714, 0, 0]], "relaxed_in": "r²SCAN+rVV10", "starting_structure": "a guess, made by putting other elements into another crystal's structure, with its cell estimated from like compounds, by learned potentials and a fit to DFT's volumes"}, "ground_state": {"method": "r²SCAN+rVV10", "program": "dft", "energy_above_hull_meV_per_atom": 1, "band_gap_eV": 2.81, "band_gap_with_spin_orbit_eV": 2.72, "magnetic_order": "none"}, "run_times": {"this_property": ["HSE06 single point with band energies, 2 runs (10 atoms): 9 s (3×3×3 k-mesh, bands at 4 k-points) and 17 s (16 k-points, bands at 2 k-points) on 16 vCPUs.", "HSE06+SOC single point with band energies (10 atoms, 16 k-points, bands at 2 k-points): 5.0 min on 32 vCPUs (Intel Xeon).", "Together these used 2.8 vCPU-hours."]}}